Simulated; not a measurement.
{"formula": "Ba3PtSn3", "space_group": "C2/m", "property": "orbital make-up of the electronic states", "method": {"name": "r²SCAN, with Löwdin's projections of the states", "program": "our DFT code", "known_error": "In our tests on 61 crystals, our DFT code and VASP agreed within 0.05 eV on a centre and 1 point on a share nine times in ten, but another choice of orbitals often changes a share by 10 to 60% of itself, and typically moves a centre by 0.1 eV, or by 0.3 for an early metal's d and 0.7 for a metal's p."}, "notes": ["Our DFT code projects the states on free atoms' orbitals, made orthogonal by Löwdin's method, and our own script averages over energy, so counts and shares are approximate.", "A shell's centre is the mean energy of the middle 80% of its filled states, over all its element's atoms, and its marks are the means around their 10% and 90% points. Its count includes its share of the bonds, so a formally empty shell has one too.", "Energies are from the Fermi level, and states are counted down to −12 eV, or −17 for Ba 5p, Sn 5s and Sn 5p. A shell may have gaps between its marks, so its centre is a mean and needn't be a level. Weight in a distant band can pull a mark far out, and the centre too.", "Densities of states are of both spins, and are converged to about 5%, except beside narrow peaks and in dips. Those at the Fermi level are averaged over about 0.1 eV, so beside a steep edge they take in its tail.", "The rest of the states lies in shells that aren't named, such as most elements' outer s, or in no orbital, as between the atoms. Most metals' empty p shells aren't projected on, so their neighbours' counts and shares take in part of that weight.", "The empty d shell of Ba is projected on for the shares, and not for the counts.", "The d shell of Ba is wide enough to take in part of the neighbours' states, so its weight at the Fermi level can be too high.", "These states are calculated without spin–orbit coupling, which would split Ba 5p, Pt 5d and Sn 5p."], "values": {"filled_shells": {"Ba 5p": {"electrons_per_atom": 6.0, "centre_eV": -13.98, "lower_mark_eV": -14.3, "upper_mark_eV": -13.8}, "Pt 5d": {"electrons_per_atom": 9.2, "centre_eV": -3.0, "lower_mark_eV": -4.0, "upper_mark_eV": -1.7}, "Sn 5s": {"electrons_per_atom": 1.6, "centre_eV": -7.07, "lower_mark_eV": -8.6, "upper_mark_eV": -3.6}, "Sn 5p": {"electrons_per_atom": 3.4, "centre_eV": -1.86, "lower_mark_eV": -5.5, "upper_mark_eV": -0.4}}, "states_at_the_fermi_level_per_eV_per_atom": 0.51, "mean_states_per_eV_per_atom_in_ranges_from_the_fermi_level": {"−1.5 to 0 eV": 0.67, "−0.3 to 0 eV": 0.5, "0 to 0.3 eV": 0.52, "0 to 1.5 eV": 0.62}, "shares_at_the_fermi_level_percent": {"Sn 5p": 42, "Ba 5d": 37, "Pt 5d": 9, "Sn 5s": 2, "the rest": 9}, "states_at_the_fermi_level_per_eV_per_atom_of_its_element": {"Ba 5d": 0.44, "Pt 5d": 0.33, "Sn 5s": 0.025, "Sn 5p": 0.5}}, "structure": {"cell": {"a": 12.485, "b": 4.934, "c": 16.534, "beta": 108.25}, "sites": [["Ba", "4i", 0.0086, 0, 0.387], ["Ba", "4i", 0.1049, 0, 0.9197], ["Ba", "4i", 0.2388, 0, 0.2347], ["Pt", "4i", 0.2803, 0, 0.6132], ["Sn", "4i", 0.3077, 0, 0.4572], ["Sn", "4i", 0.3979, 0, 0.923], ["Sn", "4i", 0.4595, 0, 0.7613]], "relaxed_in": "r²SCAN", "starting_structure": "a calculated one from the Alexandria database"}, "ground_state": {"method": "r²SCAN", "program": "our DFT code", "energy_above_hull_meV_per_atom": 79, "magnetic_order": "none"}, "notes_on_the_results": {"notes": ["Within 1.5 eV of the Fermi level the density of states, per eV and atom and averaged over about 0.1 eV, is highest (1.01) at +0.75 eV. Within 1.5 eV of the Fermi level it is lowest (0.33) at +0.50 eV."]}, "run_times": {"this_property": ["Our DFT code, r²SCAN single point with density of states, 2 runs (14 atoms, 8×8×8 k-mesh, 15×15×15 k-mesh for the density of states): 4.6 to 5.2 min each on 16 vCPUs (AMD EPYC).", "Of these, the runs added for the analysis of the shells (methods run: r²SCAN) used 83 vCPU-minutes.", "Of these, the runs added for the analysis of the Fermi level (methods run: r²SCAN) used 73 vCPU-minutes.", "A calculation may also rest on runs that weren't added for it."]}}